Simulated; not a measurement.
{"formula": "CdZnSe2", "space_group": "P-4m2", "property": "point defect", "of": {"defect": "Cd on Zn's site"}, "method": {"name": "HSE06 supercell at one k-point, with the atoms held where r²SCAN+rVV10 left them after a search in PBEsol, and corrected for its size", "program": "VASP 6.6.1, with our DFT code for the band gap and the permittivities, and pydefect 0.10.1 for the correction", "known_error": "This sort of defect wasn't checked systematically, but donors' levels deeper than 0.1 eV were 0.3 eV from measured ones on average, and anion vacancies' 0.5 eV."}, "notes": ["Charges from +2 to −2 were calculated, in a supercell of 48 atoms whose images lie 11.0 Å apart. There, at one mean-value k-point, away from Γ, VASP relaxed 13 defect structures with PBEsol, and then, with r²SCAN+rVV10, the best at each charge that the defect held. A relaxation stops, often at its first step in the second functional, once it is predicted to gain under 4 meV more in the first or 8 meV in the second, and that gain is counted. One that runs out of steps may have up to 50 meV left. The size correction (after Kumagai and Oba) uses a static permittivity of 9.6 to 9.8 by axis.", "VASP then ran HSE06 on one of the defect's structures and on the perfect cell, with the atoms held. Those are the states that were stable in r²SCAN or might become so, and the hybrid hasn't tested any other charge. The valence-band top is the perfect cell's highest level, moved by r²SCAN's step from its k-point to the true top, and the gap of 1.8 eV is HSE06's by our DFT code.", "An electron that might trap itself beside it wasn't sought. Only the nearest neighbours are listed, so longer bonds may be left out.", "The remaining notes are on the crystal's structure and ground state.", "The gap in r²SCAN+rVV10 is typically 20 to 30% too narrow, by our tests."], "values": {"host_band_gap_eV": 1.84, "stable_charges": [0], "transition_levels": []}, "structure": {"cell": {"a": 4.125, "c": 5.939}, "sites": [["Cd", "1a", 0, 0, 0], ["Zn", "1c", 0.5, 0.5, 0.5], ["Se", "2g", 0, 0.5, 0.2739]], "relaxed_in": "r²SCAN+rVV10", "starting_structure": "a calculated one from the Materials Project"}, "ground_state": {"method": "r²SCAN+rVV10", "program": "our DFT code", "energy_above_hull_meV_per_atom": 14, "magnetic_order": "none"}, "notes_on_the_results": {"notes": ["The defect is neutral at every Fermi level, with no level found in the gap. No positive state was found to be stable in the gap. No negative state was found to be stable in the gap.", "Counting from the valence-band top, the study from r²SCAN+rVV10's energies, in the same gap, has no level in the gap.", "At a charge of 0, it has 4 Se at 2.62 Å, where Zn had 4 Se at 2.46 Å.", "The remaining notes are on the crystal's structure and ground state.", "Another structure of this formula, one built by analogy in space group I-42d, lies 10 meV per atom below the crystal."]}, "run_times": {"this_property": ["Our DFT code, r²SCAN single point, 2 runs (4 atoms): 8 s (96 k-points) and 8 s (392 k-points) on 4 vCPUs (AMD EPYC).", "Our DFT code, r²SCAN single point with band energies, 3 runs (4 atoms): from 6 s (96 k-points, bands at 3 k-points) to 13 s (245 k-points, bands at 4 k-points) on 4 vCPUs, summing to 28 s.", "Our DFT code, HSE06 single point (4 atoms, 245 k-points): 20 s on 16 vCPUs (AMD EPYC).", "Our DFT code, r²SCAN DFPT Γ-point phonons, permittivity and Born charges with their ground state (4 atoms, 216 k-points, 1,000-point k-mesh for the density and further k-points of its own for the field's response): 3.3 min on 4 vCPUs (Intel Xeon).", "pydefect, finite-size charge corrections, 14 runs: 2 to 3 s each on 4 vCPUs (AMD EPYC), summing to 33 s.", "Its runs, timed or not, include those on the perfect crystal, and the semilocal search for the defect's structures."]}}